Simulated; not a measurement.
{"formula": "Zr2PbC", "space_group": "P6_3/mmc", "property": "band gap", "method": {"name": "HSE06, without phonons or spin–orbit coupling", "program": "dft", "known_error": "In our tests HSE06 closed several narrow gaps, of up to 0.3 eV, and an optical one of 0.75 eV. A zero can also be false where the real crystal has a lower symmetry."}, "structure": {"cell": {"a": 3.407, "c": 14.862}, "sites": [["Zr", "4f", "1/3", "2/3", 0.5821], ["Pb", "2c", "1/3", "2/3", 0.25], ["C", "2a", 0, 0, 0]], "relaxed_in": "r²SCAN", "starting_structure": "a calculated one from the Materials Project"}, "values": {"band_gap_eV": 0.0, "band_gap_with_spin_orbit_eV": null}, "ground_state": {"method": "r²SCAN", "program": "dft", "energy_above_hull_meV_per_atom": 0, "band_gap_eV": 0.0, "band_gap_with_spin_orbit_eV": 0.0, "magnetic_order": "none"}, "notes_on_the_results": {"notes": ["HSE06 with spin–orbit coupling wasn't run, since so plain a metal would have no gap with it either."]}, "run_times": {"this_property": ["HSE06 single point with band energies (8 atoms, 128 k-points, bands at 5 k-points): 97 s on 16 vCPUs (AMD EPYC)."]}}